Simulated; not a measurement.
{"formula": "LaMnCuC", "space_group": "P4/nmm", "property": "relaxed structure and formation energy", "method": {"name": "r²SCAN", "program": "dft", "known_error": "On magnetic metals in our tests, it missed measured formation enthalpies by 0.08 eV per atom and volumes by 2% on average. Its competing phases and elements may have used any of our builds. Put on one zero, their energies agreed within 0.13 meV per atom in nine of ten, but about one magnetic run in fifty ended in another state."}, "notes": ["A learned potential took the relaxation's first steps, and DFT finished it. No distortion of lower symmetry was looked for, except any that an order of spins or orbitals brings, so the crystal may be unstable against one.", "The hull is built from a list of measured and predicted phases of these elements, in the same method. Most of those were relaxed by a learned potential and then loosely by DFT, which in a few left the potential's cell as it was.", "In our tests the cohesive energies of 22 transition metals missed by 0.4 eV per atom on average, and a compound carries its elements' errors in proportion.", "The states at the Fermi level are averaged over about 0.1 eV.", "Our list of phases has no other structure of this formula, so none was compared.", "r²SCAN can give a metal moments that are too large, or that the real one lacks, and can choose the wrong order."], "structure": {"origin_choice": 2, "cell": {"a": 3.45, "c": 10.577}, "sites": [["La", "2c", 0.25, 0.25, 0.2491], ["Mn", "2a", 0.75, 0.25, 0], ["Cu", "2b", 0.75, 0.25, 0.5], ["C", "2c", 0.25, 0.25, 0.8864]], "relaxed_in": "r²SCAN", "before_relaxation": {"source": "a calculated one from the Alexandria database", "space_group": "P4/nmm", "origin_choice": 2, "cell": {"a": 3.422, "c": 10.621}, "sites": [["La", "2c", 0.25, 0.25, 0.2464], ["Mn", "2a", 0.75, 0.25, 0], ["Cu", "2b", 0.75, 0.25, 0.5], ["C", "2c", 0.25, 0.25, 0.8972]]}}, "values": {"formation_energy_eV_per_atom": -0.101, "energy_above_hull_meV_per_atom": 148, "cohesive_energy_eV_per_atom": 4.77, "band_gap_eV": 0.0, "states_at_fermi_level_per_eV_per_atom": 0.31, "unenhanced_sommerfeld_coefficient_mJ_per_K2_per_mol_of_atoms": 0.73, "density_g_per_cm3": 7.11, "volume_Å3_per_atom": 15.73, "magnetic_order": "antiferromagnetic", "kind_of_order_is_decided_in_this_method": true, "net_moment_μB_per_formula_unit": 0.0, "dimensions_of_bonding": 3, "is_polar": false, "nearest_neighbours_Å": {"Mn–C": 2.1, "Cu–Cu": 2.44, "La–C": 2.83}, "neighbours": {"La": "4 C at 2.83 Å, 4 Mn at 3.15 Å, 4 Cu at 3.16 Å and 4 La at 3.45 Å", "Mn": "4 C at 2.10 Å, 4 Mn at 2.44 Å and 4 La at 3.15 Å [MnC₄ tetrahedron]", "Cu": "4 Cu at 2.44 Å and 4 La at 3.16 Å", "C": "4 Mn at 2.10 Å and 4 La at 2.83 Å [CMn₄La₄ square antiprism]"}, "lowest_mixture_of_other_formulas": [{"formula": "La11Mn3C18", "space_group": "R-3", "share_of_atoms": 0.444, "formation_energy_eV_per_atom": -0.378, "structure_is_from": "the Materials Project"}, {"formula": "Mn2Cu", "space_group": "I4/mmm", "share_of_atoms": 0.312, "formation_energy_eV_per_atom": -0.118, "structure_is_from": "our own calculations"}, {"formula": "LaCu2", "space_group": "P6/mmm", "share_of_atoms": 0.146, "formation_energy_eV_per_atom": -0.195, "structure_is_from": "the Materials Project"}, {"formula": "LaCu", "space_group": "Pnma", "share_of_atoms": 0.097, "formation_energy_eV_per_atom": -0.162, "structure_is_from": "the Materials Project"}], "energy_above_that_mixture_meV_per_atom": 148}, "notes_on_the_results": {"notes": ["Through its 4 C, La shares edges with 4 La and 4 Mn, and corners with 4 La (La–C–La 119°) and 8 Mn. Through its 4 C, Mn shares edges with 4 La and 4 Mn, and corners with 8 La and 4 Mn (Mn–C–Mn 110°). That count leaves out Cu.", "The formation energy is relative to double hcp La, antiferromagnetic δ-Mn (lower in r²SCAN than its usual form), fcc Cu and graphite."]}, "run_times": {"relaxation_and_ground_state": ["The learned potential PET-OMat, first guess at the structure, which DFT may not use (8 atoms): 7 s on 4 vCPUs (Intel Xeon).", "r²SCAN single point, 18 runs: from 9 s (8 atoms, 100 k-points, spin-polarised) to 66 s (8 atoms, 726 k-points, spin-polarised) on 4 vCPUs (Intel Xeon), summing to 10 min.", "r²SCAN single point, 18 runs (spin-polarised): from 12 s (16 atoms, 196 k-points, light settings) to 51 s (32 atoms, 128 k-points, light settings) on 16 vCPUs, summing to 7.4 min.", "r²SCAN relaxation, 5 runs (spin-polarised): from 13 s (8 atoms, 324 k-points, 5 steps) to 28 s (16 atoms, 128 k-points, 9 steps) on 16 vCPUs, summing to 1.7 min.", "r²SCAN single point with band energies (8 atoms, 726 k-points, bands at 164 k-points, spin-polarised): 23 s on 16 vCPUs (AMD EPYC).", "Together these used 3.2 vCPU-hours."]}}